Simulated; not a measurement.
{"formula": "Bi2GeO5", "space_group": "Pnma", "property": "orbital make-up of the electronic states", "method": {"name": "r²SCAN, with Löwdin's projections of the states", "program": "our DFT code", "known_error": "In our tests on 61 crystals, our DFT code and VASP agreed within 0.05 eV on a centre and 1 point on a share nine times in ten, but another choice of orbitals often changes a share by 10 to 60% of itself, and typically moves a centre by 0.1 eV, or by 0.3 for an early metal's d and 0.7 for a metal's p."}, "notes": ["Our DFT code projects the states on free atoms' orbitals, made orthogonal by Löwdin's method, and our own script averages over energy, so counts and shares are approximate.", "A shell's centre is the mean energy of the middle 80% of its filled states, over all its element's atoms, and its marks are the means around their 10% and 90% points. Its count includes its share of the bonds, so a formally empty shell has one too.", "What a shell has below the lowest energy that is counted, as in the 2s bands of N, O and F, is left out, so its count can be short.", "Energies are from the valence-band top, and states are counted down to −12 eV, or −17 for Bi 6s and Ge 4s. A shell may have gaps between its marks, so its centre is a mean and needn't be a level. Weight in a distant band can pull a mark far out, and the centre too.", "The shares of the highest filled and the lowest empty state are means over any states that are degenerate with them. Those within 0.3 eV can differ, since a flatter band nearby can outweigh that state.", "The rest of the states lies in shells that aren't named, such as most elements' outer s, or in no orbital, as between the atoms.", "These states are calculated without spin–orbit coupling, which would split Bi 6p.", "The remaining notes are on the crystal's structure and ground state.", "A real form can lie above another if it is made at high pressure or temperature. DFT can also misrank two forms, as r²SCAN puts rutile above anatase, and hcp Co above bcc.", "With spin–orbit coupling a gap in r²SCAN is usually too narrow, so it needn't be nearer the real one than the gap without."], "caution": "The crystal's structure or ground state is in some doubt; see the notes after the results.", "values": {"filled_shells": {"Bi 6s": {"electrons_per_atom": 1.8, "centre_eV": -8.3, "lower_mark_eV": -10.2, "upper_mark_eV": -0.9}, "Bi 6p": {"electrons_per_atom": 1.3, "centre_eV": -3.81, "lower_mark_eV": -5.4, "upper_mark_eV": -1.6}, "Ge 4s": {"electrons_per_atom": 0.6, "centre_eV": -7.56, "lower_mark_eV": -9.4, "upper_mark_eV": -5.3}, "Ge 4p": {"electrons_per_atom": 1.0, "centre_eV": -4.66, "lower_mark_eV": -6.5, "upper_mark_eV": -2.5}, "O 2p": {"electrons_per_atom": 5.0, "centre_eV": -2.89, "lower_mark_eV": -6.3, "upper_mark_eV": -0.9}}, "shares_within_0.3_eV_of_the_valence_band_top_percent": {"O 2p": 81, "Bi 6s": 12, "Bi 6p": 5, "the rest": 2}, "shares_within_0.3_eV_of_the_conduction_band_bottom_percent": {"Bi 6p": 70, "O 2p": 12, "Bi 6s": 2, "Ge 4p": 2, "Ge 4s": 1, "the rest": 13}, "shares_of_the_highest_filled_state_percent": {"O 2p": 81, "Bi 6s": 13, "Bi 6p": 5, "the rest": 1}, "shares_of_the_lowest_empty_state_percent": {"Bi 6p": 74, "O 2p": 4, "Ge 4s": 4, "Bi 6s": 2, "the rest": 17}}, "structure": {"cell": {"a": 11.172, "b": 3.924, "c": 10.954}, "sites": [["Bi", "4c", 0.0678, 0.25, 0.2123], ["Bi", "4c", 0.1425, 0.25, 0.5448], ["Ge", "4c", 0.2124, 0.25, 0.8569], ["O", "4c", 0.0091, 0.25, 0.3963], ["O", "4c", 0.0636, 0.25, 0.8098], ["O", "4c", 0.2549, 0.25, 0.0148], ["O", "4c", 0.2611, 0.25, 0.369], ["O", "4c", 0.3199, 0.25, 0.7363]], "relaxed_in": "r²SCAN", "starting_structure": "a calculated one from the Materials Project"}, "ground_state": {"method": "r²SCAN", "program": "our DFT code", "energy_above_hull_meV_per_atom": 52, "magnetic_order": "none"}, "notes_on_the_results": {"notes": ["The remaining notes are on the crystal's structure and ground state.", "Another structure of this formula, one from the Materials Project in space group Cmc2_1, lies 44 meV per atom below the crystal.", "The ground state's band edges weren't searched for again with spin–orbit coupling, so its gap with that may be too wide.", "Without spin–orbit coupling, a wide gap in r²SCAN of an oxide of Bi is typically within about 10% of the measured edge of absorption."]}, "run_times": {"this_property": ["Our DFT code, r²SCAN single point with density of states (32 atoms, 63 k-points, 350-point k-mesh for the density of states): 43 s on 16 vCPUs (AMD EPYC)."]}}